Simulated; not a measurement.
{"material": "amorphous Ti₇₂Nb₂₈ oxide", "nominal_atomic_percent": {"Nb": 8.92, "O": 68.15, "Ti": 22.93}, "how_its_cells_were_made": "The learned potential PET-MAD-S 1.6 cooled 6 melts of about 100 atoms (starting temperature 3400 to 3700 K) at 74 to 82 K/ps, with its pressure corrected to DFT's, to 45% of their starting temperature, and then to 300 K in a few ps. VASP, in r²SCAN+rVV10 without spin, then relaxed each glass's atoms and volume at 0 K. Springs kept the hot anions from pairing. So fast a quench leaves more disorder than a real glass has, and the composition may really crystallise or unmix.", "cell": "Number 2 of 6. One cell's values scatter about the glass's.", "atoms_in_the_cell": {"Nb": 10, "O": 71, "Ti": 23}, "structure": {"method": "A learned potential's quench, last relaxed in r²SCAN+rVV10 by our DFT code.", "cubic_cell_side_angstrom": 10.971, "positions_angstrom": {"Nb": [[5.62, 0.48, 8.19], [6.78, 9.76, 5.58], [3.63, 7.37, 4.2], [3.65, 10.01, 10.84], [9.58, 5.04, 7.08], [3.11, 2.68, 2.4], [0.36, 0.79, 2.96], [6.21, 1.82, 3.94], [6.58, 6.38, 6.07], [2.32, 1.42, 6.22]], "O": [[1.84, 10.7, 7.5], [6.34, 2.53, 8.21], [7.07, 10.22, 9.05], [0.25, 8.5, 1.27], [9.16, 2.76, 7.05], [7.04, 0.41, 0.75], [3.08, 3.08, 6.0], [9.97, 0.68, 4.15], [1.69, 2.09, 8.03], [5.77, 2.94, 5.43], [10.45, 4.04, 0.76], [2.55, 8.61, 10.64], [5.17, 1.04, 9.99], [6.84, 10.96, 4.14], [2.73, 5.71, 5.32], [9.95, 4.35, 5.34], [3.99, 1.3, 7.6], [0.07, 6.08, 2.78], [7.46, 7.92, 9.96], [10.94, 9.02, 6.58], [10.21, 0.37, 7.81], [7.01, 0.74, 6.77], [5.31, 9.23, 0.32], [0.52, 10.6, 10.05], [7.11, 3.27, 10.96], [0.71, 6.02, 10.13], [8.22, 5.84, 0.62], [8.49, 4.44, 2.81], [1.7, 3.15, 10.24], [9.82, 9.02, 9.3], [4.31, 2.34, 1.07], [9.95, 8.34, 4.04], [6.6, 2.62, 2.35], [7.5, 4.64, 6.95], [8.38, 9.2, 6.53], [3.5, 6.88, 2.39], [4.19, 9.12, 3.85], [10.95, 6.48, 6.48], [4.2, 9.92, 8.83], [2.13, 1.5, 3.92], [10.49, 2.2, 9.76], [8.04, 2.3, 4.8], [3.12, 10.76, 5.53], [8.6, 9.34, 0.77], [3.42, 7.99, 6.21], [2.64, 0.78, 10.34], [6.39, 5.48, 9.51], [3.34, 10.58, 1.66], [1.48, 1.86, 1.56], [2.42, 5.85, 8.04], [8.93, 6.84, 8.12], [4.52, 1.12, 3.46], [5.6, 5.17, 1.56], [10.56, 0.35, 1.22], [5.07, 5.11, 6.91], [0.43, 1.88, 5.97], [4.08, 3.76, 3.64], [1.89, 8.27, 8.15], [2.57, 4.33, 1.65], [5.25, 10.0, 6.68], [6.45, 7.54, 7.39], [6.6, 8.13, 4.83], [10.83, 2.89, 3.37], [8.47, 6.49, 5.67], [3.58, 6.2, 10.53], [4.21, 3.7, 9.35], [1.31, 10.17, 3.29], [0.14, 4.15, 7.92], [5.14, 6.11, 4.65], [1.75, 7.74, 4.22], [9.22, 4.7, 9.25]], "Ti": [[9.89, 2.5, 4.97], [6.1, 1.89, 0.49], [8.04, 6.07, 9.84], [7.26, 4.48, 1.41], [10.29, 9.6, 0.25], [3.3, 9.57, 7.21], [4.08, 4.46, 5.35], [0.37, 7.83, 3.0], [3.05, 2.29, 9.33], [8.23, 8.54, 8.45], [5.63, 4.27, 8.47], [3.19, 10.64, 3.51], [9.77, 7.94, 5.77], [0.8, 1.32, 10.83], [2.19, 6.91, 9.61], [0.25, 9.92, 8.16], [7.02, 9.73, 10.89], [10.74, 2.12, 7.91], [3.87, 5.56, 1.21], [1.87, 6.83, 6.72], [10.25, 4.47, 2.49], [7.34, 2.62, 6.6], [0.02, 4.3, 9.99]]}}, "density": {"method": "The volume that VASP's r²SCAN+rVV10 gave after the learned potential's quench.", "known_error": "It was 4% from the measured density (root mean square) in 45 oxide glasses and dense films.", "g_per_cm3": 3.98}, "thermal_conductivity": {"method": "Calculated by the harmonic theory of Allen and Feldman, in r²SCAN+rVV10 without spin, by our plane-wave PAW DFT code. That relaxed the cell's atoms again at its volume, to 0.003 eV/Å, and found its force constants by perturbation theory, at 500 eV and Γ. They were interpolated to 4×4×4 wavevectors, with the long-ranged forces of the Born charges. A mode's diffusivity sums its couplings to the others by the heat flux, and we gave that sum's delta function a Gaussian's standard deviation of 1.1 meV, which is four spacings of the lower half of the modes. The modes have Bose–Einstein statistics, and the structure is frozen at every temperature. Anharmonicity, the long free paths of sound waves, any electrons' heat and a film's interfaces are left out.", "known_error": "It usually reads low, and it failed its check on films. For about 55 bulk oxide glasses at room temperature, it gave a median 0.8 of the measured value, and 0.65 to 1.1 for eight in ten. About a quarter of those were measured as diffusivities, which we multiplied by our own heat capacities. For 19 oxide and nitride films the median was 0.8 too, but that range was 0.5 to 1.6, and it predicted the changes between one laboratory's films no better than assuming none. In–Zn and In–Ga–Zn oxides read 0.45 to 0.75, and no oxide of Hf or Zr could be checked. Other temperatures are nearly unchecked, and the cold values can be much lower still, as Si₃N₄'s was at 100 K.", "at_300_k_w_per_m_k": 0.931, "along_x_y_and_z_at_300_k_w_per_m_k": [0.917, 0.951, 0.926], "by_temperature_w_per_m_k": {"100 K": 0.447, "150 K": 0.633, "200 K": 0.766, "250 K": 0.862, "300 K": 0.931, "400 K": 1.02, "500 K": 1.07, "600 K": 1.1}}, "dielectric_response": {"method": "Perturbation theory in r²SCAN+rVV10 by our DFT code, on a shifted 2×2×2 mesh, with the ions' part from the harmonic modes at Γ. One soft mode can dominate that part in a cell.", "known_error": "These weren't themselves checked against measurements. In 356 oxide cells both constants were a median 2% above those of a method in VASP, whose static constant erred by about 25% against measured oxides. That one was 1.6 to 1.8 times too high for five of nine films with much La or Zr, and only 0.4 to 0.6 of the four highest measured constants, those of Nb₂O₅, SrTa₂O₆, LaLuO₃ and a bismuth borate.", "electronic_dielectric_constant": 5.07, "static_dielectric_constant": 25.2, "mean_born_charges_e": {"Nb": 6.2, "O": -2.59, "Ti": 5.31}}, "run_times": ["r²SCAN+rVV10 relaxation, perturbation theory with a field and Allen–Feldman sums in our DFT code (104 atoms): 569 s on 16 vCPUs (AMD EPYC)."]}